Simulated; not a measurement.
{"formula": "Y4RhGa", "space_group": "C2/c", "property": "magnetic ground state among collinear orders", "method": {"name": "r²SCAN", "program": "dft", "known_error": "On metals with no moment on V to Ni or in an f shell in our tests, it told rightly whether a magnet has a net moment or is an antiferromagnet in 4 of 7, gave moments to 7 of 18 that have no magnetic order, and made weak magnets' moments several times too large. Its competing phases and elements may have used any of our builds. Put on one zero, their energies agreed within 0.13 meV per atom in nine of ten, but about one magnetic run in fifty ended in another state."}, "notes": ["The moments are spins alone, and a site's is that within a sphere whose radius is about 0.4 of its atom's shortest bond.", "A label such as Y1 counts that element's sites, in the structure's order."], "caution": "Some of these results are doubtful; see the notes after them.", "structure": {"cell": {"a": 8.922, "b": 13.434, "c": 6.183, "beta": 121.34}, "sites": [["Y", "8f", 0.1229, 0.1828, 0.0932], ["Y", "8f", 0.21, 0.4367, 0.3009], ["Rh", "4e", 0, 0.9998, 0.25], ["Ga", "4e", 0, 0.6308, 0.25]], "relaxed_in": "r²SCAN", "starting_structure": "a calculated one from the Alexandria database"}, "values": {"magnetic_order": "antiferromagnetic", "kind_of_order_is_decided_in_this_method": true, "net_moment_μB_per_formula_unit": 0.0, "site_moments_μB": {"Y1": [0.08, -0.08], "Rh": [0.04, -0.04]}, "list_of_orders": [{"order": "the ground state's order", "energy_meV_per_magnetic_atom": -6.8}, {"order": "no moments", "energy_meV_per_magnetic_atom": 0}]}, "ground_state": {"method": "r²SCAN", "program": "dft", "energy_above_hull_meV_per_atom": 68}, "notes_on_the_results": {"notes": ["By their coarse meshes of k-points, the list's energies can be several meV off.", "Spins are opposed in half of the Rh–Y1 pairs at 3.05 Å and in all of the Rh–Rh pairs at 3.09 Å. Only some starts reach its moments, and DFT often gives such a metal moments that the real one lacks, so this one's may not be real.", "This is the lowest state found from eight collinear starts. The list's distances and energies, per magnetic atom, are from rougher runs with fewer k-points, on the structure relaxed from parallel spins. With the two compared states relaxed and with the full k-points, this state lies 5.5 meV per magnetic atom below the state without moments. The atoms that count as magnetic here are half of the Y and all of the Rh."]}}